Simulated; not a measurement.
{"formula": "CoB", "space_group": "Pnma", "property": "relaxed structure and ground state", "method": {"name": "PBEsol", "program": "VASP 6.6.1", "in_general": "The crystal is relaxed with density functional theory in VASP, a plane-wave PAW code, using PBEsol, a GGA functional, with spin. DFT starts from a learned potential's guess (PET-MAD or PET-OMat) where that lies near the starting structure, and from the starting structure too where the guess goes far. A few collinear magnetic orders are tried wherever a moment survives, and the relaxation keeps the starting symmetry unless such an order lowers it. All this is at 0 K, for perfectly ordered crystals, without zero-point energy, spin–orbit coupling, a Hubbard U or long-range dispersion forces. VASP gives the energies, forces and stresses, and our own optimiser moves the atoms and the cell, with the stress corrected for the finite cutoff."}, "values": {"volume_Å3_per_atom": 7.53, "density_g_per_cm3": 7.69, "formation_energy_eV_per_atom": -0.478, "band_gap_eV": 0.0, "magnetic_order": "none"}, "structure": {"cell": {"a": 5.082, "b": 3.051, "c": 3.885}, "sites": [["Co", "4c", 0.1766, 0.25, 0.1284], ["B", "4c", 0.0325, 0.25, 0.6261]], "relaxed_in": "PBEsol", "starting_structure": "a measured one from the Crystallography Open Database", "before_relaxation": {"space_group": "Pnma", "cell": {"a": 5.243, "b": 3.037, "c": 3.948}, "sites": [["Co", "4c", 0.18, 0.25, 0.125], ["B", "4c", 0.037, 0.25, 0.64]]}}, "measured": ["Measured at an unlisted temperature: a = 5.243 Å, b = 3.037 Å and c = 3.948 Å (Wyckoff, Crystal Structures, volume 1, 1963; COD 9008945). The relaxed volume is 4.2% smaller. In the measured cell, the relaxed fractional coordinates put every atom within 0.06 Å of its measured place."], "notes_on_the_results": {"notes": ["Relaxed CoB: space group Pnma, 8 atoms in the primitive cell, 7.53 Å³ per atom, 7.69 g/cm³", "Neighbours: Co has 7 B at 2.06 to 2.12 Å and 8 Co (2 at 2.56, 4 at 2.58 and 2 at 2.71 Å). B has 2 B at 1.84 Å (112° apart) and 7 Co at 2.06 to 2.12 Å.", "Formation energy: −0.478 eV per atom, from ferromagnetic hcp Co (space group P6_3/mmc) and α-rhombohedral B (space group R-3m).", "Magnetism: no moments. No lower state came from starting with parallel or opposed spins.", "Band gap (PBEsol): none, as the valence and conduction bands overlap, by at least 0.17 eV. The density of states at the Fermi level, averaged over about 0.1 eV, is 0.10 per eV per atom."]}, "run_times": {"this_calculation": ["VASP, PBEsol single point, 8 runs (8 atoms): from 15 s (72 k-points, spin-polarised, light settings) to 44 s (400 k-points, spin-polarised, light settings) on 16 vCPUs, summing to 3.9 min.", "VASP, PBEsol single point, 2 runs (16 atoms, spin-polarised, light settings): 2.5 min (192 k-points) and 2.6 min (200 k-points) on 32 vCPUs (AMD EPYC).", "The learned potential PET-OMat, finite-difference Hessian to precondition DFT's relaxation (8 atoms): 8 s on 4 vCPUs (Intel Xeon).", "VASP, PBEsol relaxation (8 atoms, 320 k-points, 4 steps): 72 s on 16 vCPUs (Intel Xeon).", "VASP, PBEsol single point with band energies (8 atoms, 756 k-points, bands at 1,330 k-points): 3.5 min on 16 vCPUs (AMD EPYC).", "Together these used 5.0 vCPU-hours."]}}